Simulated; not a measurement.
{"formula": "Ca3Ir2Si4", "space_group": "C2/m", "property": "orbital make-up of the electronic states", "method": {"name": "r²SCAN, with Löwdin's projections of the states", "program": "our DFT code", "known_error": "In our tests on 61 crystals, our DFT code and VASP agreed within 0.05 eV on a centre and 1 point on a share nine times in ten, but another choice of orbitals often changes a share by 10 to 60% of itself, and typically moves a centre by 0.1 eV, or by 0.3 for an early metal's d and 0.7 for a metal's p."}, "notes": ["Our DFT code projects the states on free atoms' orbitals, made orthogonal by Löwdin's method, and our own script averages over energy, so counts and shares are approximate.", "A shell's centre is the mean energy of the middle 80% of its filled states, over all its element's atoms, and its marks are the means around their 10% and 90% points. Its count includes its share of the bonds, so a formally empty shell has one too.", "Energies are from the Fermi level, and states are counted down to −12 eV, or −17 for Si 3p. A shell may have gaps between its marks, so its centre is a mean and needn't be a level. Weight in a distant band can pull a mark far out, and the centre too.", "Densities of states are of both spins, and are converged to about 5%, except beside narrow peaks and in dips. Those at the Fermi level are averaged over about 0.1 eV, so beside a steep edge they take in its tail.", "The rest of the states lies in shells that aren't named, such as most elements' outer s, or in no orbital, as between the atoms. Most metals' empty p shells aren't projected on, so their neighbours' counts and shares take in part of that weight.", "The empty d shell of Ca is projected on for the shares, and not for the counts.", "The d shell of Ca is wide enough to take in part of the neighbours' states, so its weight at the Fermi level can be too high.", "These states are calculated without spin–orbit coupling, which would split Ir 5d."], "structure": {"cell": {"a": 11.078, "b": 4.142, "c": 8.019, "beta": 106.98}, "sites": [["Ca", "2a", 0, 0, 0], ["Ca", "4i", 0.3933, 0, 0.3068], ["Ir", "4i", 0.307, 0, 0.6424], ["Si", "4i", 0.111, 0, 0.409], ["Si", "4i", 0.2715, 0, 0.9197]], "relaxed_in": "r²SCAN", "starting_structure": "a calculated one from the Alexandria database"}, "values": {"filled_shells": {"Ir 5d": {"electrons_per_atom": 8.2, "centre_eV": -3.44, "lower_mark_eV": -5.7, "upper_mark_eV": -1.3}, "Si 3p": {"electrons_per_atom": 3.2, "centre_eV": -3.31, "lower_mark_eV": -6.2, "upper_mark_eV": -0.8}}, "states_at_the_fermi_level_per_eV_per_atom": 0.44, "mean_states_per_eV_per_atom_in_ranges_from_the_fermi_level": {"−1.5 to 0 eV": 0.45, "−0.3 to 0 eV": 0.46, "0 to 0.3 eV": 0.33, "0 to 1.5 eV": 0.41}, "shares_at_the_fermi_level_percent": {"Si 3p": 37, "Ca 3d": 29, "Ir 5d": 21, "the rest": 13}, "states_at_the_fermi_level_per_eV_per_atom_of_its_element": {"Ca 3d": 0.39, "Ir 5d": 0.42, "Si 3p": 0.36}}, "ground_state": {"method": "r²SCAN", "program": "our DFT code", "energy_above_hull_meV_per_atom": 68, "magnetic_order": "none"}, "notes_on_the_results": {"notes": ["Within 1.5 eV of the Fermi level the density of states, per eV and atom and averaged over about 0.1 eV, is highest (0.68) at −1.30 eV. Within 1.5 eV of the Fermi level it is lowest (0.28) at +0.25 eV."]}, "run_times": {"this_property": ["Our DFT code, r²SCAN single point with density of states, 2 runs (9 atoms, 405 k-points, 2,601-point k-mesh for the density of states): 23 to 36 s each on 16 vCPUs (AMD EPYC).", "Of these, the runs added for the analysis of the shells (methods run: r²SCAN) used 9.6 vCPU-minutes.", "Of these, the runs added for the analysis of the Fermi level (methods run: r²SCAN) used 6.1 vCPU-minutes.", "A calculation may also rest on runs that weren't added for it."]}}